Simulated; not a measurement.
{"formula": "SnSO4", "space_group": "P-1", "property": "Seebeck coefficient against doping and temperature", "of": {"carriers": "holes"}, "method": {"name": "Boltzmann equation at a constant relaxation time, on HSE06's bands with spin–orbit coupling, as our own script fitted them to its levels and r²SCAN's", "program": "The DFT code and BoltzTraP2 26.3.1", "known_error": "In our only tests with gaps over 1 eV in r²SCAN, on three oxides and TiCoSb, whose gaps reach 2.2 eV, it fell short of all 14 measured coefficients, typically by a third."}, "notes": ["BoltzTraP2 interpolated the bands from 451 k-points that symmetry leaves distinct, and misses further points near the edges by about 2 meV.", "Each mass is that of one parabolic band with as many holes and the same conductivity or Seebeck coefficient.", "The values without an axis are for grains of all orientations side by side. In so low a symmetry the axes are the conductivity's principal ones, which are found anew at each doping and temperature.", "While one sign of carrier conducts, the coefficient depends on how the relaxation time changes with energy, and not on its length. The second set of values has scattering in proportion to the density of states, which in doped crystals missed measurements by more, nearly always falling short, and sometimes had the wrong sign.", "The highest power factor is sought among the dopings of 10¹⁷ to 10²¹ per cm³ that give the coefficient the carriers' own sign, and leave the Fermi level within 0.5 eV of the gap.", "Doping only moves the Fermi level in the static crystal's bands, which is crude at 10²¹ per cm³. Phonon drag and polarons are left out, and whether the crystal can be so doped or so heated isn't calculated.", "The remaining notes are on the crystal's structure and ground state.", "The gap in r²SCAN+rVV10 is typically 20 to 30% too narrow, by our tests."], "structure": {"cell": {"a": 4.79, "b": 4.966, "c": 7.246, "alpha": 96.71, "beta": 100.67, "gamma": 88.03}, "sites": [["Sn", "2i", 0.2298, 0.6949, 0.6991], ["S", "2i", 0.257, 0.8122, 0.191], ["O", "2i", 0.0346, 0.1766, 0.7708], ["O", "2i", 0.2642, 0.6764, 0.9999], ["O", "2i", 0.359, 0.0962, 0.2096], ["O", "2i", 0.4431, 0.6576, 0.3305]], "relaxed_in": "r²SCAN+rVV10", "starting_structure": "a calculated one from the Materials Project"}, "values": {"net_doping_per_cm3": [1e+18, 1e+19, 1e+20, 1e+21], "seebeck_coefficient_microvolt_per_K": {"300 K": [505, 309, 131, 33], "600 K": [594, 397, 207, 65], "900 K": [648, 450, 256, 94]}, "seebeck_coefficient_with_scattering_by_density_of_states_microvolt_per_K": {"300 K": [455, 261, 94, 6], "600 K": [542, 345, 158, 18], "900 K": [590, 393, 200, 35]}, "seebeck_coefficient_by_axis_microvolt_per_K": {"best conducting": {"300 K": [502, 306, 128, 29], "600 K": [589, 391, 201, 56], "900 K": [640, 442, 248, 84]}, "second": {"300 K": [511, 314, 137, 39], "600 K": [604, 407, 217, 78], "900 K": [662, 464, 270, 109]}, "third": {"300 K": [506, 310, 131, 34], "600 K": [595, 397, 207, 66], "900 K": [648, 450, 257, 93]}}, "conductivity_over_relaxation_time_1e18_per_ohm_m_s": {"300 K": [0.027, 0.27, 2.6, 21], "600 K": [0.025, 0.25, 2.5, 20], "900 K": [0.023, 0.23, 2.3, 18]}, "conductivity_over_relaxation_time_by_axis_1e18_per_ohm_m_s": {"best conducting": {"300 K": [0.044, 0.44, 4.2, 30], "600 K": [0.04, 0.4, 3.8, 28], "900 K": [0.035, 0.35, 3.4, 25]}, "second": {"300 K": [0.02, 0.2, 2.0, 19], "600 K": [0.02, 0.2, 2.0, 18], "900 K": [0.019, 0.19, 1.9, 17]}, "third": {"300 K": [0.018, 0.18, 1.7, 14], "600 K": [0.017, 0.17, 1.6, 13], "900 K": [0.015, 0.15, 1.5, 12]}}, "fermi_level_below_the_valence_band_top_eV": {"300 K": [-0.09, -0.03, 0.06, 0.29], "600 K": [-0.23, -0.11, 0.03, 0.28], "900 K": [-0.4, -0.22, -0.03, 0.26]}, "conductivity_mass_in_electron_masses": {"300 K": [1.0, 1.0, 1.1, 1.4], "600 K": [1.1, 1.1, 1.1, 1.4], "900 K": [1.2, 1.2, 1.2, 1.6]}, "seebeck_mass_in_electron_masses": {"300 K": [1.1, 1.1, 1.1, 1.1], "600 K": [1.1, 1.1, 1.1, 1.1], "900 K": [1.1, 1.1, 1.1, 1.1]}, "highest_power_factor_over_relaxation_time_1e10_W_per_m_K2_s": {"300 K": 4.5, "600 K": 12, "900 K": 19}, "doping_at_that_power_factor_per_cm3": {"300 K": 9e+19, "600 K": 2e+20, "900 K": 4e+20}, "seebeck_coefficient_at_that_power_factor_microvolt_per_K": {"300 K": 139, "600 K": 145, "900 K": 154}, "gap_of_these_bands_eV": 4.43}, "ground_state": {"method": "r²SCAN+rVV10", "program": "dft", "energy_above_hull_meV_per_atom": 72, "magnetic_order": "none"}, "notes_on_the_results": {"notes": ["The bands are r²SCAN's, corrected by a fit to HSE06's own levels at 57 k-points. Near the edges the fit misses a point that is left out of it by about 4 meV, on average.", "The bands have a gap of 4.43 eV, against a gap of 3.77 eV in r²SCAN with spin–orbit coupling.", "Within 0.3 eV of their top, the valence bands have maxima at the zone-boundary point k = (0, 0.5, −0.5) (one valley). Here k is in the reciprocal axes of the conventional cell. Valleys with a barrier of under 15 meV between them count as one.", "The remaining notes are on the crystal's structure and ground state.", "The crystal's relaxation began in space group P-1 with 24 atoms in the primitive cell, and ended within 0.03 Å of a smaller cell in that group.", "Another structure of this formula, a measured one (COD 2106908) in space group Pnma, lies 18 meV per atom below the crystal."]}, "run_times": {"this_property": ["r²SCAN single point (12 atoms, 60 k-points): 22 s on 4 vCPUs (Intel Xeon).", "r²SCAN single point (12 atoms, 240 k-points): 9 s on 16 vCPUs (AMD EPYC).", "r²SCAN single point with band energies (12 atoms, 60 k-points, bands at 226 k-points): 9 s on 16 vCPUs (AMD EPYC).", "r²SCAN single point with band energies, 2 runs (12 atoms, 60 k-points): 10 s (bands at 15 k-points) and 13 s (bands at 38 k-points) on 4 vCPUs (AMD EPYC).", "r²SCAN+SOC single point with band energies, 7 runs (12 atoms, 60 k-points): from 9 s (bands at 6 k-points) to 39 s (bands at 122 k-points) on 16 vCPUs (Intel Xeon), summing to 2.9 min.", "Gaussian-process model of a hybrid's correction to the bands, 3 runs: 1 s each on 4 vCPUs (AMD EPYC), summing to 3 s.", "HSE06+SOC single point with band energies, 2 runs (12 atoms, 24 k-points, light settings): 65 s (bands at 19 k-points) and 2.6 min (bands at 24 k-points) on 16 vCPUs (Intel Xeon).", "BoltzTraP2, band interpolation and Boltzmann transport (12 atoms, 5 bands, 451 irreducible k-points): 6 s on 4 vCPUs (AMD EPYC).", "BoltzTraP2, band interpolation and search for valleys (12 atoms, 5 bands, 451 irreducible k-points): 5 s on 4 vCPUs (AMD EPYC).", "Together these used 1.9 vCPU-hours."]}}